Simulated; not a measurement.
{"formula": "BaWO4", "space_group": "I4_1/a", "property": "relaxed structure and ground state", "method": {"name": "BLYP", "program": "dft", "in_general": "The crystal is relaxed with density functional theory in a plane-wave PAW code, using BLYP, a GGA functional, with spin. DFT starts from a learned potential's guess (PET-MAD or PET-OMat) where that lies near the starting structure, and from the starting structure too where the guess goes far. A few collinear magnetic orders are tried wherever a moment survives, and the relaxation keeps the starting symmetry unless such an order lowers it. All this is at 0 K, for perfectly ordered crystals, without zero-point energy, spin–orbit coupling, a Hubbard U or long-range dispersion forces."}, "structure": {"origin_choice": 2, "cell": {"a": 5.759, "c": 13.063}, "sites": [["Ba", "4a", 0, 0.25, 0.125], ["W", "4b", 0, 0.25, 0.625], ["O", "16f", 0.119, 0.0179, 0.7019]], "relaxed_in": "BLYP", "starting_structure": "a calculated one from the Materials Project", "before_relaxation": {"space_group": "I4_1/a", "origin_choice": 2, "cell": {"a": 5.667, "c": 12.739}, "sites": [["Ba", "4a", 0, 0.25, 0.125], ["W", "4b", 0, 0.25, 0.625], ["O", "16f", 0.1255, 0.0193, 0.7036]]}}, "values": {"volume_Å3_per_atom": 18.05, "density_g_per_cm3": 5.91, "formation_energy_eV_per_atom": -2.869, "band_gap_eV": 4.64, "least_direct_gap_eV": 4.64, "magnetic_order": "none"}, "notes_on_the_results": {"notes": ["Relaxed BaWO₄: space group I4_1/a, 12 atoms in the primitive cell, 18.05 Å³ per atom, 5.91 g/cm³", "Neighbours: Ba has 8 O (4 at 2.82 and 4 at 2.86 Å) [BaO₈ triangular dodecahedron]. W has 4 O at 1.81 Å [WO₄ tetrahedron]. O has 1 W at 1.81 Å and 2 Ba at 2.82 and 2.86 Å.", "Formation energy: −2.869 eV per atom, from bcc Ba (space group Im-3m), bcc W (space group Im-3m) and O₂ molecules.", "Magnetism: no moments survive from a start with parallel spins.", "Band gap (BLYP): 4.64 eV, direct, at Γ."]}, "run_times": {"this_calculation": ["BLYP single point, 2 runs (12 atoms): 6 s (4×4×4 k-mesh, spin-polarised) and 7 s (200 k-points) on 4 vCPUs (AMD EPYC).", "BLYP relaxation (12 atoms, 4×4×4 k-mesh, 9 steps): 49 s on 4 vCPUs (Intel Xeon).", "BLYP single point with band energies, 2 runs (12 atoms, 4×4×4 k-mesh): 8 s (bands at 3 k-points) and 15 s (bands at 62 k-points) on 4 vCPUs (Intel Xeon).", "Together these used 5.7 vCPU-minutes."]}}